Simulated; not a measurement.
{"formula": "Th3Si2", "space_group": "P4/mbm", "property": "relaxed structure and ground state", "method": {"name": "PBE0", "program": "dft", "in_general": "The crystal is relaxed with density functional theory in a plane-wave PAW code, using PBE0, a hybrid functional with a quarter of exact exchange, with spin. DFT starts from a learned potential's guess (PET-MAD or PET-OMat) where that lies near the starting structure, and from the starting structure too where the guess goes far. A few collinear magnetic orders are tried wherever a moment survives, and the relaxation keeps the starting symmetry unless such an order lowers it. All this is at 0 K, for perfectly ordered crystals, without zero-point energy, spin–orbit coupling, a Hubbard U or long-range dispersion forces. Here r²SCAN relaxes each crystal first and searches its magnetic orders. PBE0 then relaxes it again on a coarser k-mesh, and its energy is corrected to the usual mesh by the change that r²SCAN shows between the two. In HSE06, where we tested it, that leaves an error of about 2 meV per atom in an insulator, and up to 20 in a metal. Where both functionals give a crystal no moments and a gap of over 0.15 eV, and r²SCAN shows that the coarser mesh displaces its structure, that is corrected in the same way."}, "notes": ["Thorium has no stable isotope, so this crystal is radioactive.", "PBE0 began from r²SCAN's result, and ran on a coarser k-mesh. Its energy is corrected to the usual mesh by the change that r²SCAN shows between the two, which in a metal leaves it uncertain by 5 to 20 meV per atom."], "values": {"volume_Å3_per_atom": 25.61, "density_g_per_cm3": 9.76, "formation_energy_eV_per_atom": -0.787, "band_gap_eV": 0.0, "magnetic_order": "none"}, "structure": {"cell": {"a": 7.874, "c": 4.131}, "sites": [["Th", "2a", 0, 0, 0], ["Th", "4h", 0.1789, 0.6789, 0.5], ["Si", "4g", 0.3866, 0.8866, 0]], "relaxed_in": "PBE0", "starting_structure": "a calculated one from the Materials Project", "before_relaxation": {"space_group": "P4/mbm", "cell": {"a": 7.867, "c": 4.156}, "sites": [["Th", "2a", 0, 0, 0], ["Th", "4h", 0.1811, 0.6811, 0.5], ["Si", "4g", 0.3875, 0.8875, 0]]}}, "notes_on_the_results": {"notes": ["Relaxed Th₃Si₂: space group P4/mbm, 10 atoms in the primitive cell, 25.61 Å³ per atom, 9.76 g/cm³", "Neighbours: Th1 has 4 Si at 3.17 Å and 8 Th at 3.56 Å. Th2 has 6 Si (2 at 3.10 and 4 at 3.14 Å) and 11 Th (4 at 3.56 and 7 at 3.99 to 4.13 Å). Si has 1 Si at 2.53 Å and 8 Th (2 at 3.10, 4 at 3.14 and 2 at 3.17 Å).", "Formation energy: −0.787 eV per atom, from fcc Th (space group Fm-3m) and Si (space group Fd-3m).", "Magnetism: no moments. No lower state with moments came from a search in r²SCAN.", "r²SCAN had relaxed the crystal to 25.72 Å³ per atom.", "Band gap (PBE0): none, so it is a metal."]}, "run_times": {"this_calculation": ["The learned potential PET-MAD, first guess at the structure, which DFT may not use (10 atoms): 13 s on 4 vCPUs (AMD EPYC).", "r²SCAN single point, 10 runs (10 atoms): from 5 s (54 k-points) to 60 s (160 k-points, spin-polarised, light settings) on 4 vCPUs, summing to 2.8 min.", "r²SCAN single point, 3 runs (20 atoms, spin-polarised, light settings): from 12 s to 23 s (both of those: 96 k-points) on 16 vCPUs (AMD EPYC), summing to 52 s.", "r²SCAN relaxation (10 atoms, 160 k-points, 5 steps): 5 s on 16 vCPUs (AMD EPYC 9R45).", "PBE0 relaxation (10 atoms, 54 k-points, 5 steps): 4.9 min on 16 vCPUs (Intel Xeon).", "Together these used 1.8 vCPU-hours."]}}